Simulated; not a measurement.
{"series": "H beside W on the Ga site of amorphous InGaZnO₄ in a stack of amorphous SiO₂ on amorphous InGaZnO₄ (model 2), by its depth at interface 1, amorphous InGaZnO₄ under amorphous SiO₂", "what_changes": "its depth, and with it the local bonds and strain, which differ from site to site", "about": "These values are gathered from the members' own records, and the series may have further members that aren't given here. A pair of members is compared in the methods that have both. The methods disagree on it if two put it in opposite orders, each by more than any stated margin, and it's otherwise too close to tell if one is within that margin. Signs are counted likewise. A percentage is null where the mean size is within the margin. Agreement between methods doesn't show that they're right.", "quantities": [{"quantity": "the binding energy against the free atoms or radicals, in eV, with the Fermi level at mid-gap in amorphous InGaZnO₄", "methods_and_checks": ["Plane-wave PAW DFT, with waves that fade out about a cutoff of 510 eV and end at 561, the one k-point (¼, ¼, ¼) and 0.01 eV of Gaussian smearing. The meta-GGA r²SCAN and the screened hybrid HSE06 each relaxed all the atoms, at a fixed lattice. The learned potential PET-MAD proposed the forms. Each defect is in its lowest held charge, and a group such as OH is whole unless a note says otherwise. A layer's band edges are calculated apart, in the same functional on a k-mesh, and lined up by the potential at its inner atoms. They are the bulk material's, and lack a thin layer's confinement, though a monolayer's are those of the lone sheet. A crystal's have r²SCAN's shift from spin–orbit coupling, which nothing else has, and a glass's lie in the tails of its bands. Against 10 measured activation energies of H₂'s reaction with dangling bonds and of the H's loss, with zero-point terms, HSE06 was 0.35 eV off on average (16% of their size). That missed our marks, but beat predicting no change between like cases. The others' mean misses were: HISS 0.36 eV (17%), r²SCAN 0.39 eV (18%). At the Si and Ge of a channel, its barriers counted from H₂ in the gas were on average 0.33 eV too low (21%), and its energies to free an H atom 0.48 eV too high (18%). Some of the measured barriers count from H₂ dissolved in the oxide, which could move that first error by 0.1 eV (6%) either way. Those are all in Si, SiGe, SiC or SiO₂, and no other material's, passivant's or step's energy was checked. r²SCAN's anharmonic X–H stretches were on average 2.6% from 12 measured ones, some of them on free surfaces. That failed our check, as it did no better between like cases than predicting no change. Against 10 measured levels of dangling bonds at Si and SiC under SiO₂, HSE06 was 0.58 eV off on average (28% of the gap). That failed our check, as it did no better between like cases than predicting no change. On Si its +1/0 levels were on average 0.31 eV too low (28%), and its 0/−1 levels 0.13 eV too high (12%). On SiC those of a C adatom over a second-layer C, which may not be the measured centre, were 2.01 eV too high (62%). Against 46 measured levels of main-group defects in bulk crystals, placed in the middle of such stacks' channels, HSE06 gave a value for 43, and was 0.13 eV off on average (7% of the gap). That missed our marks, but beat predicting no change between like cases. Against 24 measured levels of transition metals placed likewise, HSE06 was 0.18 eV off on average (13% of the gap). That passed our check. Against 9 measured levels in insulators, which are less surely assigned, HSE06 gave a value for 7, and was 0.54 eV off on average (8% of the insulator's calculated gap), mostly too low. That missed our marks, but beat predicting no change between like cases. Against 36 measured valence offsets at insulators, HSE06 was 0.73 eV off on average (36% of their size), mostly too low. That missed our marks, but beat predicting no change between like cases. HSE06's isotropic hyperfine couplings were a median of 22% from 9 measured ones. That missed our marks, but beat predicting no change between like cases. For amorphous SiO₂ on amorphous InGaZnO₄ (model 2), the HSE06 barrier for holes from amorphous InGaZnO₄ into amorphous SiO₂, as a mean over its interfaces, is 0.48 eV (30%) under one laboratory's measurement."], "members": [{"member": "at a depth of 1.8 Å (Ga6, which was bonded to four O)", "note": "At mid-gap HSE06 has the charge +3 when bare, and +4 with the passivant. In HSE06's charge +4, +3, +2 and +1 the passivant isn't bonded to W246, as it is in the rest. A level between the two sorts moves the passivant, which may have a barrier. This site's other passivants may count from the higher form, so their energies needn't compare with these. Bare: In HSE06 these atoms have left their sites in the clean stack, by up to 2.5 Å: in charge +3, In28, Zn58, O113, O120 and O134. The energies and levels of such a charge include that rearrangement. Bare: In HSE06 the far atoms' potential fits the model of charge +3 poorly, so its correction is less sure. With the passivant: In HSE06 these atoms have left their sites in the clean stack, by up to 2.5 Å: in charge +4, +3, +2 and +1, In28, Zn58, O113, O120 and O134. The energies and levels of such a charge include that rearrangement. With the passivant: In HSE06's charge +1 the stack has rebonded well beyond the defect, and an atom over 5 Å away has moved by over 1 Å. Its energy and levels include that rearrangement. With the passivant: In HSE06 the far atoms' potential fits the model of charge +4, +3 and +2 poorly, so its correction is less sure.", "HSE06": 3.69, "HISS": 3.85, "r²SCAN": 3.35}, {"member": "at a depth of 4.0 Å (Ga19, which was bonded to four O)", "note": "At mid-gap HSE06 has the charge +3 when bare, and +4 with the passivant. Bare: In HSE06's charge +3 the stack has rebonded well beyond the defect, and an atom over 5 Å away has moved by over 1 Å. Its energy and levels include that rearrangement. Bare: In HSE06 the far atoms' potential fits the model of charge +3 poorly, so its correction is less sure. With the passivant: In HSE06's charge +4 and +3 the stack has rebonded well beyond the defect, and an atom over 5 Å away has moved by over 1 Å. Its energy and levels include that rearrangement. With the passivant: In HSE06 the far atoms' potential fits the model of charge +4 and +3 poorly, so its correction is less sure.", "HSE06": 2.94, "HISS": 3.08, "r²SCAN": 2.64}, {"member": "at a depth of 6.8 Å (Ga1, which was bonded to four O)", "note": "At mid-gap HSE06 has the charge +3 when bare, and +4 with the passivant. This site's other passivants may count from the higher form, so their energies needn't compare with these. Bare: In HSE06 these atoms have left their sites in the clean stack, by up to 1.9 Å: in charge +3, O73 and O84. The energies and levels of such a charge include that rearrangement. Bare: In HSE06's charge +3 the stack has rebonded well beyond the defect, and an atom over 5 Å away has moved by over 1 Å. Its energy and levels include that rearrangement. With the passivant: In HSE06 these atoms have left their sites in the clean stack, by up to 2.3 Å: in charge +4, O73 and O84. The energies and levels of such a charge include that rearrangement. With the passivant: In HSE06's charge +4 the stack has rebonded well beyond the defect, and an atom over 5 Å away has moved by over 1 Å. Its energy and levels include that rearrangement. With the passivant: In HSE06 the far atoms' potential fits the model of charge +4 poorly, so its correction is less sure.", "HSE06": 3.49, "HISS": 3.53, "r²SCAN": 3.16}], "agreement": {"margin": 0.05, "all methods": {"on_each_member's_sign": {"agree": 3, "disagree": 0}, "on_each_pair's_order": {"agree": 3, "disagree": 0}}, "HISS against HSE06": {"on_each_member's_sign": {"agree": 3, "disagree": 0}, "on_each_pair's_order": {"agree": 3, "disagree": 0}, "mean_difference": 0.113, "mean_absolute_difference_as_percent_of_the_mean_size": 3.4, "mean_absolute_difference_in_changes_between_members_as_percent_of_their_mean_size": 16.0}, "r²SCAN against HSE06": {"on_each_member's_sign": {"agree": 3, "disagree": 0}, "on_each_pair's_order": {"agree": 3, "disagree": 0}, "mean_difference": -0.323, "mean_absolute_difference_as_percent_of_the_mean_size": 9.6, "mean_absolute_difference_in_changes_between_members_as_percent_of_their_mean_size": 5.3}}}, {"quantity": "the energy that passivation takes up, in eV, with atoms exchanged with their elements and the Fermi level at mid-gap in amorphous InGaZnO₄", "methods_and_checks": ["Plane-wave PAW DFT, with waves that fade out about a cutoff of 510 eV and end at 561, the one k-point (¼, ¼, ¼) and 0.01 eV of Gaussian smearing. The meta-GGA r²SCAN and the screened hybrid HSE06 each relaxed all the atoms, at a fixed lattice. The learned potential PET-MAD proposed the forms. Each defect is in its lowest held charge, and a group such as OH is whole unless a note says otherwise. A layer's band edges are calculated apart, in the same functional on a k-mesh, and lined up by the potential at its inner atoms. They are the bulk material's, and lack a thin layer's confinement, though a monolayer's are those of the lone sheet. A crystal's have r²SCAN's shift from spin–orbit coupling, which nothing else has, and a glass's lie in the tails of its bands. Against 10 measured activation energies of H₂'s reaction with dangling bonds and of the H's loss, with zero-point terms, HSE06 was 0.35 eV off on average (16% of their size). That missed our marks, but beat predicting no change between like cases. The others' mean misses were: HISS 0.36 eV (17%), r²SCAN 0.39 eV (18%). At the Si and Ge of a channel, its barriers counted from H₂ in the gas were on average 0.33 eV too low (21%), and its energies to free an H atom 0.48 eV too high (18%). Some of the measured barriers count from H₂ dissolved in the oxide, which could move that first error by 0.1 eV (6%) either way. Those are all in Si, SiGe, SiC or SiO₂, and no other material's, passivant's or step's energy was checked. r²SCAN's anharmonic X–H stretches were on average 2.6% from 12 measured ones, some of them on free surfaces. That failed our check, as it did no better between like cases than predicting no change. Against 10 measured levels of dangling bonds at Si and SiC under SiO₂, HSE06 was 0.58 eV off on average (28% of the gap). That failed our check, as it did no better between like cases than predicting no change. On Si its +1/0 levels were on average 0.31 eV too low (28%), and its 0/−1 levels 0.13 eV too high (12%). On SiC those of a C adatom over a second-layer C, which may not be the measured centre, were 2.01 eV too high (62%). Against 46 measured levels of main-group defects in bulk crystals, placed in the middle of such stacks' channels, HSE06 gave a value for 43, and was 0.13 eV off on average (7% of the gap). That missed our marks, but beat predicting no change between like cases. Against 24 measured levels of transition metals placed likewise, HSE06 was 0.18 eV off on average (13% of the gap). That passed our check. Against 9 measured levels in insulators, which are less surely assigned, HSE06 gave a value for 7, and was 0.54 eV off on average (8% of the insulator's calculated gap), mostly too low. That missed our marks, but beat predicting no change between like cases. Against 36 measured valence offsets at insulators, HSE06 was 0.73 eV off on average (36% of their size), mostly too low. That missed our marks, but beat predicting no change between like cases. HSE06's isotropic hyperfine couplings were a median of 22% from 9 measured ones. That missed our marks, but beat predicting no change between like cases. For amorphous SiO₂ on amorphous InGaZnO₄ (model 2), the HSE06 barrier for holes from amorphous InGaZnO₄ into amorphous SiO₂, as a mean over its interfaces, is 0.48 eV (30%) under one laboratory's measurement."], "members": [{"member": "at a depth of 1.8 Å (Ga6, which was bonded to four O)", "note": "At mid-gap HSE06 has the charge +3 when bare, and +4 with the passivant. In HSE06's charge +4, +3, +2 and +1 the passivant isn't bonded to W246, as it is in the rest. A level between the two sorts moves the passivant, which may have a barrier. This site's other passivants may count from the higher form, so their energies needn't compare with these. Bare: In HSE06 these atoms have left their sites in the clean stack, by up to 2.5 Å: in charge +3, In28, Zn58, O113, O120 and O134. The energies and levels of such a charge include that rearrangement. Bare: In HSE06 the far atoms' potential fits the model of charge +3 poorly, so its correction is less sure. With the passivant: In HSE06 these atoms have left their sites in the clean stack, by up to 2.5 Å: in charge +4, +3, +2 and +1, In28, Zn58, O113, O120 and O134. The energies and levels of such a charge include that rearrangement. With the passivant: In HSE06's charge +1 the stack has rebonded well beyond the defect, and an atom over 5 Å away has moved by over 1 Å. Its energy and levels include that rearrangement. With the passivant: In HSE06 the far atoms' potential fits the model of charge +4, +3 and +2 poorly, so its correction is less sure.", "HSE06": -1.42, "HISS": -1.59, "r²SCAN": -1.02}, {"member": "at a depth of 4.0 Å (Ga19, which was bonded to four O)", "note": "At mid-gap HSE06 has the charge +3 when bare, and +4 with the passivant. Bare: In HSE06's charge +3 the stack has rebonded well beyond the defect, and an atom over 5 Å away has moved by over 1 Å. Its energy and levels include that rearrangement. Bare: In HSE06 the far atoms' potential fits the model of charge +3 poorly, so its correction is less sure. With the passivant: In HSE06's charge +4 and +3 the stack has rebonded well beyond the defect, and an atom over 5 Å away has moved by over 1 Å. Its energy and levels include that rearrangement. With the passivant: In HSE06 the far atoms' potential fits the model of charge +4 and +3 poorly, so its correction is less sure.", "HSE06": -0.68, "HISS": -0.82, "r²SCAN": -0.3}, {"member": "at a depth of 6.8 Å (Ga1, which was bonded to four O)", "note": "At mid-gap HSE06 has the charge +3 when bare, and +4 with the passivant. This site's other passivants may count from the higher form, so their energies needn't compare with these. Bare: In HSE06 these atoms have left their sites in the clean stack, by up to 1.9 Å: in charge +3, O73 and O84. The energies and levels of such a charge include that rearrangement. Bare: In HSE06's charge +3 the stack has rebonded well beyond the defect, and an atom over 5 Å away has moved by over 1 Å. Its energy and levels include that rearrangement. With the passivant: In HSE06 these atoms have left their sites in the clean stack, by up to 2.3 Å: in charge +4, O73 and O84. The energies and levels of such a charge include that rearrangement. With the passivant: In HSE06's charge +4 the stack has rebonded well beyond the defect, and an atom over 5 Å away has moved by over 1 Å. Its energy and levels include that rearrangement. With the passivant: In HSE06 the far atoms' potential fits the model of charge +4 poorly, so its correction is less sure.", "HSE06": -1.22, "HISS": -1.26, "r²SCAN": -0.83}], "agreement": {"margin": 0.05, "all methods": {"on_each_member's_sign": {"agree": 3, "disagree": 0}, "on_each_pair's_order": {"agree": 3, "disagree": 0}}, "HISS against HSE06": {"on_each_member's_sign": {"agree": 3, "disagree": 0}, "on_each_pair's_order": {"agree": 3, "disagree": 0}, "mean_difference": -0.117, "mean_absolute_difference_as_percent_of_the_mean_size": 10.5, "mean_absolute_difference_in_changes_between_members_as_percent_of_their_mean_size": 17.6}, "r²SCAN against HSE06": {"on_each_member's_sign": {"agree": 3, "disagree": 0}, "on_each_pair's_order": {"agree": 3, "disagree": 0}, "mean_difference": 0.39, "mean_absolute_difference_as_percent_of_the_mean_size": 35.2, "mean_absolute_difference_in_changes_between_members_as_percent_of_their_mean_size": 2.7}}}, {"quantity": "the level +4/+3 with the passivant, in eV over the valence edge of amorphous InGaZnO₄", "methods_and_checks": ["Plane-wave PAW DFT, with waves that fade out about a cutoff of 510 eV and end at 561, the one k-point (¼, ¼, ¼) and 0.01 eV of Gaussian smearing. The meta-GGA r²SCAN and the screened hybrid HSE06 each relaxed all the atoms, at a fixed lattice. The learned potential PET-MAD proposed the forms. Each defect is in its lowest held charge, and a group such as OH is whole unless a note says otherwise. A layer's band edges are calculated apart, in the same functional on a k-mesh, and lined up by the potential at its inner atoms. They are the bulk material's, and lack a thin layer's confinement, though a monolayer's are those of the lone sheet. A crystal's have r²SCAN's shift from spin–orbit coupling, which nothing else has, and a glass's lie in the tails of its bands. Against 10 measured activation energies of H₂'s reaction with dangling bonds and of the H's loss, with zero-point terms, HSE06 was 0.35 eV off on average (16% of their size). That missed our marks, but beat predicting no change between like cases. The others' mean misses were: HISS 0.36 eV (17%), r²SCAN 0.39 eV (18%). At the Si and Ge of a channel, its barriers counted from H₂ in the gas were on average 0.33 eV too low (21%), and its energies to free an H atom 0.48 eV too high (18%). Some of the measured barriers count from H₂ dissolved in the oxide, which could move that first error by 0.1 eV (6%) either way. Those are all in Si, SiGe, SiC or SiO₂, and no other material's, passivant's or step's energy was checked. r²SCAN's anharmonic X–H stretches were on average 2.6% from 12 measured ones, some of them on free surfaces. That failed our check, as it did no better between like cases than predicting no change. Against 10 measured levels of dangling bonds at Si and SiC under SiO₂, HSE06 was 0.58 eV off on average (28% of the gap). That failed our check, as it did no better between like cases than predicting no change. On Si its +1/0 levels were on average 0.31 eV too low (28%), and its 0/−1 levels 0.13 eV too high (12%). On SiC those of a C adatom over a second-layer C, which may not be the measured centre, were 2.01 eV too high (62%). Against 46 measured levels of main-group defects in bulk crystals, placed in the middle of such stacks' channels, HSE06 gave a value for 43, and was 0.13 eV off on average (7% of the gap). That missed our marks, but beat predicting no change between like cases. Against 24 measured levels of transition metals placed likewise, HSE06 was 0.18 eV off on average (13% of the gap). That passed our check. Against 9 measured levels in insulators, which are less surely assigned, HSE06 gave a value for 7, and was 0.54 eV off on average (8% of the insulator's calculated gap), mostly too low. That missed our marks, but beat predicting no change between like cases. Against 36 measured valence offsets at insulators, HSE06 was 0.73 eV off on average (36% of their size), mostly too low. That missed our marks, but beat predicting no change between like cases. HSE06's isotropic hyperfine couplings were a median of 22% from 9 measured ones. That missed our marks, but beat predicting no change between like cases. For amorphous SiO₂ on amorphous InGaZnO₄ (model 2), the HSE06 barrier for holes from amorphous InGaZnO₄ into amorphous SiO₂, as a mean over its interfaces, is 0.48 eV (30%) under one laboratory's measurement."], "members": [{"member": "at a depth of 1.8 Å (Ga6, which was bonded to four O)", "note": "In HSE06 these two charges are never the lowest together. In HSE06's charge +4, +3, +2 and +1 the passivant isn't bonded to W246, as it is in the rest. A level between the two sorts moves the passivant, which may have a barrier. This site's other passivants may count from the higher form, so their energies needn't compare with these. Bare: In HSE06 these atoms have left their sites in the clean stack, by up to 2.5 Å: in charge +3, In28, Zn58, O113, O120 and O134. The energies and levels of such a charge include that rearrangement. Bare: In HSE06 the far atoms' potential fits the model of charge +3 poorly, so its correction is less sure. With the passivant: In HSE06 these atoms have left their sites in the clean stack, by up to 2.5 Å: in charge +4, +3, +2 and +1, In28, Zn58, O113, O120 and O134. The energies and levels of such a charge include that rearrangement. With the passivant: In HSE06's charge +1 the stack has rebonded well beyond the defect, and an atom over 5 Å away has moved by over 1 Å. Its energy and levels include that rearrangement. With the passivant: In HSE06 the far atoms' potential fits the model of charge +4, +3 and +2 poorly, so its correction is less sure.", "HSE06": 3.22, "HISS": 3.9, "TASK": 2.6, "r²SCAN": 2.3}, {"member": "at a depth of 4.0 Å (Ga19, which was bonded to four O)", "note": "Bare: In HSE06's charge +3 the stack has rebonded well beyond the defect, and an atom over 5 Å away has moved by over 1 Å. Its energy and levels include that rearrangement. Bare: In HSE06 the far atoms' potential fits the model of charge +3 poorly, so its correction is less sure. With the passivant: In HSE06's charge +4 and +3 the stack has rebonded well beyond the defect, and an atom over 5 Å away has moved by over 1 Å. Its energy and levels include that rearrangement. With the passivant: In HSE06 the far atoms' potential fits the model of charge +4 and +3 poorly, so its correction is less sure.", "HSE06": 2.66, "HISS": 3.01, "TASK": 2.1}], "agreement": {"margin": 0.05, "HISS against HSE06": {"on_each_member's_sign": {"agree": 2, "disagree": 0}, "on_each_pair's_order": {"agree": 1, "disagree": 0}, "mean_difference": 0.515, "mean_absolute_difference_as_percent_of_the_mean_size": 17.5, "mean_absolute_difference_in_changes_between_members_as_percent_of_their_mean_size": 58.9}, "TASK against HSE06": {"on_each_member's_sign": {"agree": 2, "disagree": 0}, "on_each_pair's_order": {"agree": 1, "disagree": 0}, "mean_difference": -0.59, "mean_absolute_difference_as_percent_of_the_mean_size": 20.1, "mean_absolute_difference_in_changes_between_members_as_percent_of_their_mean_size": 10.7}}}]}